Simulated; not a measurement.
{"material": "amorphous Si₂N₂O", "defect": "F in place of O", "method": "These results are calculated by density functional theory, in the hybrid HSE06 unless a key names another functional. The film is modelled by 6 periodic cells, with no surface, which were chosen from 32 for a low energy, a wide gap and few dangling bonds. First the learned potential PET-MAD-S 1.6 quenched 1 from the melt at about 60 K/ps, with springs to keep hot anions from pairing; learned NEP potentials quenched 5 from the melt at about 4 K/ps and a chosen density, with springs against gas molecules, and the learned PET-MAD-S 1.6 annealed those. r²SCAN then aged each by keeping whichever of over 100 local disturbances lowered it, and r²SCAN+rVV10 relaxed it to zero stress. Plain r²SCAN then relaxed its atoms once more. Each site is a random O atom of a cell. The film only relaxes about the defect, and isn't melted or annealed with it, so an impurity that was there during growth may be bonded otherwise. Our plane-wave PAW DFT code relaxed each charge at fixed volume and spin, first in r²SCAN (500 eV) from distorted starts and from the neighbouring charges' structures, and then in HSE06 (450 eV) from the best of those, at the k-point (¼, ¼, ¼), with Γ too for the band edges. Spin–orbit coupling and zero-point motion are left out. Charged cells have Kumagai and Oba's correction, and vertical levels that of Gake et al., both in our own code, with the film's dielectric constants from perturbation theory in r²SCAN, at Γ in one to three of its cells.", "known_error": "In our tests, mostly on vacancies, H and main-group guests in oxides and nitrides, a site's thermodynamic level in HSE06 moved by 0.05 eV in VASP at the same structures (root mean square), by 0.2 in a cell four times as large, and by 0.2 with 60% more starts, which moved a mean of six sites by 0.1. Most hardly moved, and a few by 1 eV or more. Those starts moved HSE06's vertical levels by 0.4 eV, and formation energies in both HSE06 and r²SCAN by 0.2, apart from two sites in Si₃N₄. Where we compared them, HSE06's gaps of such cells lay from about 1.5 eV under measured ones (SiO₂ and AlN) to about 1 over (Nb₂O₅), so whether a level near an edge is in a real film's gap isn't settled.", "check_against_measurements": "We found no measured level of an identified defect in an amorphous nitride. In HSE06, eleven vertical levels in amorphous oxides were 0.9 eV from measured absorption, photoemission and detrapping energies (root mean square), which misses our bar of 0.6, though an absorption also has the attraction that these leave out. The error in a change was 1.2 eV, against 2.1 for predicting none. HSE06's thermodynamic levels in two silicate glasses failed against redox potentials in melts: under 80% of pairs were in order, and changes were worse than predicting none. A melt compensates each charge and these cells don't, and the errors follow the defect's charge, by about 1 eV for each unit.", "warnings": [], "definitions": "A level is the Fermi level at which two relaxed charges are equal in energy, whatever barrier lies between them. A vertical level keeps the atoms of its first charge, and has no attraction between electron and hole. Each method's edges are its own highest filled and lowest empty levels of the same cell with nothing added. They can be tail states, and they and the film's own traps can lie on the miscoordinated atoms that a fast quench leaves. U is the level at which a charge gains an electron less that at which it loses one. It is given only at sites where every carrier is on or beside the defect, so its mean needn't be the difference of the mean levels. A carrier counts as spread if under about half of it lies in a sphere of 15 atoms' volume. So small a cell can't hold a shallow, hydrogen-like state. A state with no unpaired electron is spin-restricted. Each method has its own state of each charge, which is the lowest that it found, except that one with a spread carrier has to be 0.7 eV lower to count, and one with a carrier trapped elsewhere 0.5 eV. Charges that weren't tried can be lower, as the film itself can trap further carriers. A bond is any contact within 0.45 Å of the covalent radii's sum that no third atom bridges at over 80°. Formation energies have the Fermi level at the method's own valence edge, and exchange atoms with F₂ molecules and O₂ molecules. They leave out what the glass itself gained, where undoing the defect shows a gain.", "charges_tried": ["+1", "0", "−1"], "sites": 6, "levels": [{"charges": "+1/0", "above_valence_edge_in_hse06_ev": {"mean": 3.04, "standard_deviation": 0.68, "sites": 6}, "below_conduction_edge_in_hse06_ev": {"mean": 1.64, "standard_deviation": 0.53, "sites": 6}, "above_valence_edge_by_site_in_hse06_ev": [3.82, 2.96, 2.51, 3.88, 2.22, 2.87], "above_valence_edge_where_all_carriers_are_on_or_beside_the_defect_in_hse06_ev": {"mean": 3.29, "standard_deviation": 0.67, "sites": 4}, "above_valence_edge_in_r2scan_ev": {"mean": 2.24, "standard_deviation": 0.59, "sites": 6}, "notes_on_hse06": ["At 4 of the 6 sites the spin changes on the atoms beside the F, and hardly on the F itself.", "At 2 of the 6 sites a carrier lies mainly on the film's atoms beyond the defect's first neighbours at charge 0, in a trap that the film has anyway or that the defect made."]}, {"charges": "0/−1", "above_valence_edge_in_hse06_ev": {"mean": 2.64, "standard_deviation": 0.78, "sites": 6}, "below_conduction_edge_in_hse06_ev": {"mean": 2.04, "standard_deviation": 0.8, "sites": 6}, "above_valence_edge_by_site_in_hse06_ev": [1.77, 2.66, 1.67, 3.61, 2.99, 3.14], "above_valence_edge_where_all_carriers_are_on_or_beside_the_defect_in_hse06_ev": {"mean": 2.66, "sites": 1}, "above_valence_edge_in_r2scan_ev": {"mean": 2.08, "standard_deviation": 0.8, "sites": 6}, "notes_on_hse06": ["At 3 of the 6 sites a carrier lies mainly on the film's atoms beyond the defect's first neighbours at charge −1, in a trap that the film has anyway or that the defect made.", "At 2 of the 6 sites a carrier lies mainly on the film's atoms beyond the defect's first neighbours at charge 0 and −1, in a trap that the film has anyway or that the defect made.", "At 1 of the 6 sites the spin changes on the atoms beside the F, and hardly on the F itself."]}, {"charges": "+1/−1", "above_valence_edge_in_hse06_ev": {"mean": 2.84, "standard_deviation": 0.54, "sites": 6}, "below_conduction_edge_in_hse06_ev": {"mean": 1.84, "standard_deviation": 0.47, "sites": 6}, "above_valence_edge_by_site_in_hse06_ev": [2.79, 2.81, 2.09, 3.75, 2.6, 3.0], "above_valence_edge_where_all_carriers_are_on_or_beside_the_defect_in_hse06_ev": {"mean": 2.81, "sites": 1}, "above_valence_edge_in_r2scan_ev": {"mean": 2.16, "standard_deviation": 0.59, "sites": 6}, "notes_on_hse06": ["At 5 of the 6 sites a carrier lies mainly on the film's atoms beyond the defect's first neighbours at charge −1, in a trap that the film has anyway or that the defect made."]}], "vertical_levels": [{"from_charge": "0", "to_charge": "+1", "above_valence_edge_in_hse06_ev": {"mean": 1.1, "standard_deviation": 0.48, "sites": 4}, "below_conduction_edge_in_hse06_ev": {"mean": 3.59, "standard_deviation": 0.28, "sites": 4}, "above_valence_edge_by_site_in_hse06_ev": [1.36, 0.91, 0.52, 1.6, null, null], "notes_on_hse06": ["At 2 of the 6 sites there is no value, as a carrier lay away from the defect, the orbital nearest the gap wasn't the defect's, the changed state wasn't found on it, or a calculation failed. The mean leaves such sites out."]}, {"from_charge": "0", "to_charge": "−1", "above_valence_edge_in_hse06_ev": {"mean": 4.74, "standard_deviation": 0.38, "sites": 3}, "below_conduction_edge_in_hse06_ev": {"mean": -0.08, "standard_deviation": 0.11, "sites": 3}, "above_valence_edge_by_site_in_hse06_ev": [5.09, 4.8, 4.34, null, null, null], "notes_on_hse06": ["At 2 of the 6 sites it lies within the conduction band.", "At 3 of the 6 sites there is no value, as a carrier lay away from the defect, the orbital nearest the gap wasn't the defect's, the changed state wasn't found on it, or a calculation failed. The mean leaves such sites out."]}], "u_by_charge_in_hse06_ev": {"0": {"mean": -0.3, "sites": 1}}, "states_in_hse06": [{"charge": "+1", "sites_where_it_is_the_lowest_of_the_charges_tried_somewhere_in_the_gap": 6, "sites_by_unpaired_electrons": {"0": 6}, "bonds_of_the_added_F": {"Si": {"mean_number": 1.7, "mean_length_angstrom": 1.73}}, "formation_energy_in_hse06_ev": {"mean": -0.86, "standard_deviation": 0.44, "sites": 6}, "formation_energy_in_r2scan_ev": {"mean": -0.19, "standard_deviation": 0.45, "sites": 6}}, {"charge": "0", "sites_by_where_its_carriers_lie": {"on or beside the defect": 4, "some trapped elsewhere in the film": 2}, "sites_where_it_is_the_lowest_of_the_charges_tried_somewhere_in_the_gap": 2, "sites_by_unpaired_electrons": {"1": 6}, "sites_by_element_with_most_spin": {"Si": 6}, "the_guests_spin_and_bonds_are_of": "the 4 of these sites with no carrier elsewhere", "spin_on_the_added_F_where_the_state_has_unpaired_electrons": {"mean": 0.06, "standard_deviation": 0.06, "sites": 4}, "bonds_of_the_added_F": {"Si": {"mean_number": 1.0, "mean_length_angstrom": 1.59}}, "formation_energy_in_hse06_ev": {"mean": 2.18, "standard_deviation": 0.42, "sites": 6}, "formation_energy_in_r2scan_ev": {"mean": 2.05, "standard_deviation": 0.4, "sites": 6}}, {"charge": "−1", "sites_by_where_its_carriers_lie": {"some trapped elsewhere in the film": 5, "on or beside the defect": 1}, "sites_where_it_is_the_lowest_of_the_charges_tried_somewhere_in_the_gap": 6, "sites_by_unpaired_electrons": {"0": 6}, "the_guests_spin_and_bonds_are_of": "the 1 of these sites with no carrier elsewhere", "bonds_of_the_added_F": {"Si": {"mean_number": 1.0, "mean_length_angstrom": 1.59}}, "formation_energy_in_hse06_ev": {"mean": 4.82, "standard_deviation": 0.86, "sites": 6}, "formation_energy_in_r2scan_ev": {"mean": 4.13, "standard_deviation": 0.93, "sites": 6}}], "film": {"cells": 6, "atoms_in_a_cell": {"N": 44, "O": 22, "Si": 44}, "atoms_of_all_its_cells_by_number_of_bonds_in_r2scan": {"N": {"2": 3, "3": 257, "4": 4}, "O": {"2": 128, "3": 4}, "Si": {"4": 259, "5": 5}}, "density_in_r2scan_rvv10_g_per_cm3": 2.84, "static_dielectric_constant_in_r2scan": 6.31, "electronic_dielectric_constant_in_r2scan": 3.33, "gap_in_hse06_ev": 4.68, "gap_in_r2scan_ev": 3.73, "cells_found_to_trap_one_hole_stably_with_nothing_added_in_hse06": "6 of 6", "level_of_that_hole_above_valence_edge_in_hse06_ev": {"mean": 0.44, "standard_deviation": 0.3, "sites": 6}, "cells_found_to_trap_one_electron_stably_with_nothing_added_in_hse06": "6 of 6", "level_of_that_electron_above_valence_edge_in_hse06_ev": {"mean": 3.75, "standard_deviation": 0.5, "sites": 6}}, "run_times": ["a batch of r²SCAN relaxations in our DFT code, 74 runs (110 atoms): 11 to 619 s each on 16 vCPUs (AMD EPYC, Intel Xeon).", "a batch of r²SCAN single points in our DFT code, 6 runs (110 atoms): 8 to 13 s each on 16 vCPUs (AMD EPYC).", "a batch of HSE06 relaxations in our DFT code, 34 runs (2 to 110 atoms): 12 to 1,032 s each on 16 vCPUs (AMD EPYC).", "a batch of HSE06 single points in our DFT code, 10 runs (110 atoms): 23 to 139 s each on 16 vCPUs (AMD EPYC)."]}